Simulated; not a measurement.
{"formula": "FeSeO4", "space_group": "Pmn2_1", "property": "orbital make-up of the electronic states", "method": {"name": "r²SCAN+U (U = 2.5 eV on Fe), with Löwdin's projections of the states", "program": "our DFT code", "known_error": "In our tests on eleven compounds of Cr to Ni, VASP's U, which acts on other orbitals than our DFT code's, gave the d states 1 to 9 points more of the valence edge, in one made the lowest empty state another band's, and moved the d states' centre up by up to 0.4 eV and the anion's p down by up to 0.6 in the five where those were compared, while another choice of orbitals often changes a share by 10 to 60% of itself."}, "notes": ["Our DFT code projects the states on free atoms' orbitals, made orthogonal by Löwdin's method, and our own script averages over energy, so counts and shares are approximate.", "A shell's centre is the mean energy of the middle 80% of its filled states, over all its element's atoms, and its marks are the means around their 10% and 90% points. Its count includes its share of the bonds, so a formally empty shell has one too.", "What a shell has below the lowest energy that is counted, as in the 2s bands of N, O and F, is left out, so its count can be short.", "Energies are from the valence-band top, and states are counted down to −12 eV. A shell may have gaps between its marks, so its centre is a mean and needn't be a level. Weight in a distant band can pull a mark far out, and the centre too.", "The U lowers the filled states of the shell that it acts on and raises the empty ones, so these figures depend on its size.", "The shares of the highest filled and the lowest empty state are means over any states that are degenerate with them. Those within 0.3 eV can differ, since a flatter band nearby can outweigh that state.", "These states are calculated without spin–orbit coupling, which would split Se 4p.", "The remaining notes are on the crystal's structure and ground state.", "In our tests on oxides, the gap in r²SCAN with a U missed measured ones by 0.5 eV on average, and was about as often too wide as too narrow.", "r²SCAN+U can choose the wrong magnetic order, or give one to a crystal that really has none."], "caution": "Some of these results are doubtful; see the notes after them.", "structure": {"cell": {"a": 6.103, "b": 4.963, "c": 4.833}, "sites": [["Fe", "2a", 0, 0.0682, 0], ["Se", "2a", 0, 0.6575, 0.4422], ["O", "2a", 0, 0.3465, 0.3389], ["O", "2a", 0, 0.6883, 0.7784], ["O", "4b", 0.2102, 0.8287, 0.3045]], "relaxed_in": "r²SCAN+U (U = 2.5 eV on Fe)", "starting_structure": "a calculated one from the Alexandria database"}, "values": {"filled_shells": {"Fe 3d": {"electrons_per_atom": 6.1, "centre_eV": -3.32, "lower_mark_eV": -5.9, "upper_mark_eV": -0.3}, "Se 4p": {"electrons_per_atom": 1.4, "centre_eV": -7.19, "lower_mark_eV": -7.9, "upper_mark_eV": -4.2}, "O 2p": {"electrons_per_atom": 4.9, "centre_eV": -4.14, "lower_mark_eV": -7.9, "upper_mark_eV": -2.0}}, "shares_within_0.3_eV_of_the_valence_band_top_percent": {"Fe 3d": 91, "O 2p": 7, "the rest": 2}, "shares_within_0.3_eV_of_the_conduction_band_bottom_percent": {"O 2p": 27, "Fe 3d": 2, "the rest": 71}, "shares_of_the_highest_filled_state_percent": {"Fe 3d": 91, "O 2p": 7, "Se 4p": 1, "the rest": 2}, "shares_of_the_lowest_empty_state_percent": {"O 2p": 24, "Fe 3d": 2, "the rest": 74}}, "ground_state": {"method": "r²SCAN+U", "program": "our DFT code", "energy_above_hull_meV_per_atom": 116, "magnetic_order": "antiferromagnetic"}, "notes_on_the_results": {"notes": ["The rest of the states lies in shells that aren't named, such as most elements' outer s, or in no orbital, as between the atoms. At the conduction-band bottom it is so large that the named shells are a poor description. Most metals' empty p shells aren't projected on, so their neighbours' counts and shares take in part of that weight.", "The remaining notes are on the crystal's structure and ground state.", "Another structure of this formula, one from the Materials Project in space group Cmcm, lies 40 meV per atom below the crystal.", "The electrons with a U may settle in several states, and this is the lowest that a search found in this cell."]}, "run_times": {"this_property": ["Our DFT code, r²SCAN+U single point with density of states (24 atoms, 60 k-points, 648-point k-mesh for the density of states, spin-polarised): 1.9 min on 16 vCPUs (AMD EPYC)."]}}